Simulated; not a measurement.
{"formula": "LaAu2Zn6", "space_group": "P4/mmm", "property": "plasma frequency and Fermi velocity", "method": {"name": "r²SCAN", "program": "The DFT code and BoltzTraP2 26.3.1", "known_error": "In our tests on 28 metals, its plasma frequencies missed the measured ones by 13% in the median and were mostly too high, most of all in the magnets Fe and FeSn, at 1.7 and 2.6 times the measured."}, "notes": ["BoltzTraP2 interpolated the bands from 312 irreducible k-points. The sums over the Fermi surface are at 300 K, without spin–orbit coupling. The plasma frequency is Drude's, unscreened. All electrons are taken to have one mean free path λ, which isn't calculated. Correlations that make electrons heavier are left out."], "values": {"plasma_frequency_eV": 6.34, "rms_fermi_velocity_1e5_m_per_s": 9.48, "resistivity_times_mean_free_path_1e-16_ohm_m2": 12.0, "lowest_plasma_frequency_eV": 4.44, "highest_plasma_frequency_eV": 7.1, "resistivity_times_mean_free_path_along_best_axis_1e-16_ohm_m2": 9.57, "resistivity_times_mean_free_path_along_worst_axis_1e-16_ohm_m2": 24.7}, "structure": {"cell": {"a": 4.233, "c": 8.971}, "sites": [["La", "1a", 0, 0, 0], ["Au", "2h", 0.5, 0.5, 0.1523], ["Zn", "1b", 0, 0, 0.5], ["Zn", "1d", 0.5, 0.5, 0.5], ["Zn", "4i", 0, 0.5, 0.3214]], "relaxed_in": "r²SCAN", "starting_structure": "a calculated one from the Alexandria database"}, "ground_state": {"method": "r²SCAN", "program": "dft", "energy_above_hull_meV_per_atom": 67, "magnetic_order": "none"}, "notes_on_the_results": {"notes": ["The plasma frequency is 7.10 eV in the ab plane and 4.44 along c, with a root mean square of 6.34. On their own k-mesh, these sums have 0.31 states per eV and atom at the Fermi level.", "The resistivity times λ is 9.57 × 10⁻¹⁶ Ω m² in the ab plane and 24.7 along c, with a harmonic mean of 12.0."]}, "run_times": {"this_property": ["r²SCAN single point with band energies, 2 runs (9 atoms, 294 k-points): 11 s (bands at 60 k-points) and 15 s (bands at 126 k-points) on 4 vCPUs (Intel Xeon).", "r²SCAN single point with band energies, 3 runs (9 atoms, 294 k-points): from 9 s (bands at 312 k-points) to 13 s (bands at 320 k-points) on 16 vCPUs, summing to 34 s.", "BoltzTraP2, band interpolation and Boltzmann transport, 3 runs (9 atoms, 6 bands): from 10 s (312 irreducible k-points) to 15 s (126 irreducible k-points) on 4 vCPUs (AMD EPYC), summing to 37 s.", "Together these used 13 vCPU-minutes."]}}